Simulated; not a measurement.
{"formula": "TiRh4Zn3", "space_group": "P4/mmm", "property": "plasma frequency and Fermi velocity", "method": {"name": "r²SCAN", "program": "The DFT code and BoltzTraP2 26.3.1", "known_error": "In our tests on 28 metals, its plasma frequencies missed the measured ones by 13% in the median and were mostly too high, most of all in the magnets Fe and FeSn, at 1.7 and 2.6 times the measured."}, "notes": ["BoltzTraP2 interpolated the bands from 189 irreducible k-points. The sums over the Fermi surface are at 300 K, without spin–orbit coupling. The plasma frequency is Drude's, unscreened. All electrons are taken to have one mean free path λ, which isn't calculated. Correlations that make electrons heavier are left out."], "structure": {"cell": {"a": 4.241, "c": 6.018}, "sites": [["Ti", "1a", 0, 0, 0], ["Rh", "4i", 0, 0.5, 0.2514], ["Zn", "1b", 0, 0, 0.5], ["Zn", "1c", 0.5, 0.5, 0], ["Zn", "1d", 0.5, 0.5, 0.5]], "relaxed_in": "r²SCAN", "starting_structure": "a calculated one from the Open Quantum Materials Database"}, "values": {"plasma_frequency_eV": 4.54, "rms_fermi_velocity_1e5_m_per_s": 5.62, "resistivity_times_mean_free_path_1e-16_ohm_m2": 14.0, "lowest_plasma_frequency_eV": 4.38, "highest_plasma_frequency_eV": 4.61, "resistivity_times_mean_free_path_along_best_axis_1e-16_ohm_m2": 13.4, "resistivity_times_mean_free_path_along_worst_axis_1e-16_ohm_m2": 15.3}, "ground_state": {"method": "r²SCAN", "program": "dft", "energy_above_hull_meV_per_atom": 0, "magnetic_order": "none"}, "notes_on_the_results": {"notes": ["The plasma frequency is 4.61 eV in the ab plane and 4.38 along c, with a root mean square of 4.54. On their own k-mesh, these sums have 0.34 states per eV and atom at the Fermi level.", "The resistivity times λ is 13.4 × 10⁻¹⁶ Ω m² in the ab plane and 15.3 along c, with a harmonic mean of 14.0."]}, "run_times": {"this_property": ["r²SCAN single point with band energies, 2 runs (8 atoms, 392 k-points): 12 s (bands at 75 k-points) and 14 s (bands at 189 k-points) on 4 vCPUs (AMD EPYC).", "r²SCAN single point with band energies (8 atoms, 392 k-points, bands at 320 k-points): 12 s on 16 vCPUs (AMD EPYC).", "BoltzTraP2, band interpolation and Boltzmann transport, 2 runs (8 atoms, 6 bands): 8 s (189 irreducible k-points) and 9 s (75 irreducible k-points) on 4 vCPUs (Intel Xeon).", "Together these used 6.1 vCPU-minutes."]}}